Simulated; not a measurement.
{"formula": "Rh2Al9", "space_group": "P2_1/c", "property": "orbital make-up of the electronic states", "method": {"name": "r²SCAN, with Löwdin's projections of the states", "program": "our DFT code", "known_error": "In our tests on 61 crystals, our DFT code and VASP agreed within 0.05 eV on a centre and 1 point on a share nine times in ten, but another choice of orbitals often changes a share by 10 to 60% of itself, and typically moves a centre by 0.1 eV, or by 0.3 for an early metal's d and 0.7 for a metal's p."}, "notes": ["Our DFT code projects the states on free atoms' orbitals, made orthogonal by Löwdin's method, and our own script averages over energy, so counts and shares are approximate.", "A shell's centre is the mean energy of the middle 80% of its filled states, over all its element's atoms, and its marks are the means around their 10% and 90% points. Its count includes its share of the bonds, so a formally empty shell has one too.", "Energies are from the Fermi level, and states are counted down to −12 eV, or −17 for Al 3p. A shell may have gaps between its marks, so its centre is a mean and needn't be a level. Weight in a distant band can pull a mark far out, and the centre too.", "Densities of states are of both spins, and are converged to about 5%, except beside narrow peaks and in dips. Those at the Fermi level are averaged over about 0.1 eV, so beside a steep edge they take in its tail.", "The rest of the states lies in shells that aren't named, such as most elements' outer s, or in no orbital, as between the atoms. Most metals' empty p shells aren't projected on, so their neighbours' counts and shares take in part of that weight."], "values": {"filled_shells": {"Rh 4d": {"electrons_per_atom": 8.5, "centre_eV": -3.72, "lower_mark_eV": -5.4, "upper_mark_eV": -1.9}, "Al 3p": {"electrons_per_atom": 2.1, "centre_eV": -4.04, "lower_mark_eV": -8.3, "upper_mark_eV": -0.9}}, "states_at_the_fermi_level_per_eV_per_atom": 0.2, "mean_states_per_eV_per_atom_in_ranges_from_the_fermi_level": {"−1.5 to 0 eV": 0.34, "−0.3 to 0 eV": 0.23, "0 to 0.3 eV": 0.19, "0 to 1.5 eV": 0.25}, "shares_at_the_fermi_level_percent": {"Al 3p": 65, "Rh 4d": 13, "the rest": 22}, "states_at_the_fermi_level_per_eV_per_atom_of_its_element": {"Rh 4d": 0.14, "Al 3p": 0.16}}, "structure": {"cell": {"a": 6.322, "b": 6.422, "c": 8.677, "beta": 95.13}, "sites": [["Rh", "4e", 0.2638, 0.1229, 0.8313], ["Al", "2a", 0, 0, 0], ["Al", "4e", 0.0966, 0.7121, 0.2264], ["Al", "4e", 0.2133, 0.1064, 0.5396], ["Al", "4e", 0.3883, 0.6956, 0.4965], ["Al", "4e", 0.4018, 0.0226, 0.2698]], "relaxed_in": "r²SCAN", "starting_structure": "a measured one from the Crystallography Open Database"}, "ground_state": {"method": "r²SCAN", "program": "our DFT code", "energy_above_hull_meV_per_atom": 0, "magnetic_order": "none"}, "notes_on_the_results": {"notes": ["Within 1.5 eV of the Fermi level the density of states, per eV and atom and averaged over about 0.1 eV, is highest (0.45) at the lower end of that range. Within 1.5 eV of the Fermi level it is lowest (0.18) at +0.20 eV."]}, "run_times": {"this_property": ["Our DFT code, r²SCAN single point with density of states (22 atoms, 144 k-points, 880-point k-mesh for the density of states): 86 s on 16 vCPUs (Intel Xeon)."]}}